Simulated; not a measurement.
{"formula": "MgMnF5", "space_group": "P-1", "property": "Bader charges", "method": {"name": "r²SCAN+U (U = 1.7 eV on Mn), with Bader's analysis of the density", "program": "our DFT code", "known_error": "In our tests on over 100 crystals, our DFT code's and VASP's mean charges of an element differed by 0.01 e in the median, and by about 0.3 e at most, in perchlorates, where our DFT code's match a calculation with all the electrons."}, "notes": ["Sites are numbered by element in the order of the structure's list, and are given only where an element's atoms differ by 0.05 e or more.", "A Bader charge is not an oxidation state: in a salt it's usually smaller, and in an alloy it also counts how the atoms share the space.", "Our own script averages the atoms' charges, and gives any maximum of the density on a bond between two like atoms of a non-metal or metalloid to those atoms.", "The remaining notes are on the crystal's structure and ground state.", "In our tests on five chlorides and bromides, the gap in r²SCAN with a U was up to 1.5 eV too narrow. We have tested no fluoride, whose gap may be several eV too narrow.", "r²SCAN+U can choose the wrong magnetic order, or give one to a crystal that really has none."], "caution": "The crystal's structure or ground state is in some doubt; see the notes after the results.", "values": {"mean_charges_e": {"Mg": 1.81, "Mn": 2.08, "F": -0.78}, "charges_of_unlike_sites_e": {"F1": -0.83, "F2": -0.75, "F3": -0.75, "F4": -0.78, "F5": -0.77}, "mean_basin_volumes_Å3": {"Mg": 4.7, "Mn": 7.7, "F": 14.9}}, "structure": {"cell": {"a": 5.082, "b": 5.361, "c": 7.261, "alpha": 106.23, "beta": 97.05, "gamma": 109.43}, "sites": [["Mg", "2i", 0.4671, 0.2563, 0.7787], ["Mn", "1a", 0, 0, 0], ["Mn", "1g", 0, 0.5, 0.5], ["F", "2i", 0.1342, 0.8994, 0.7337], ["F", "2i", 0.1958, 0.3894, 0.6682], ["F", "2i", 0.2588, 0.8797, 0.11], ["F", "2i", 0.3012, 0.3429, 0.0405], ["F", "2i", 0.3343, 0.6798, 0.4276]], "relaxed_in": "r²SCAN+U (U = 1.7 eV on Mn)", "starting_structure": "a calculated one from the Materials Project"}, "ground_state": {"method": "r²SCAN+U", "program": "our DFT code", "energy_above_hull_meV_per_atom": 34, "magnetic_order": "ferrimagnetic"}, "notes_on_the_results": {"notes": ["The remaining notes are on the crystal's structure and ground state.", "Learned potentials relaxed some other structures of this formula and put them higher, and DFT didn't calculate them, so one may still be lower.", "Its opposed Mn moments are equal, as in an antiferromagnet, and it counts as ferrimagnetic only because no symmetry relates their sites."]}, "run_times": {"this_property": ["Our DFT code, r²SCAN+U single point with Bader charges (14 atoms, 240 k-points, spin-polarised): 40 s on 16 vCPUs (AMD EPYC)."]}}